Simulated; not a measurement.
{"formula": "InAlTe2", "space_group": "I4/mcm", "property": "Seebeck coefficient against doping and temperature", "of": {"carriers": "electrons"}, "method": {"name": "Boltzmann equation at a constant relaxation time, on HSE06's bands with spin–orbit coupling, as our own script fitted them to its levels and r²SCAN's", "program": "The DFT code and BoltzTraP2 26.3.1", "known_error": "In our tests on five undoped semimetals at 300 K, it had the wrong sign in two, and missed the measured coefficients by 8 to 79 μV/K, while it gave another, Fe₂VAl, a false gap of about 1 eV. In later tests with the DFT code on ScAs and WSi₂, whose bands overlap by over 1 eV, it had the right signs, and missed their small coefficients by up to 7 μV/K. In our tests on 16 doped crystals with gaps under 1 eV in r²SCAN, it missed 66 measured coefficients by 20 μV/K in the median, and nine in ten by under 70."}, "notes": ["BoltzTraP2 interpolated the bands from 127 k-points that symmetry leaves distinct, and misses further points near the edges by about 1 meV.", "Each mass is that of one parabolic band with as many electrons and the same conductivity or Seebeck coefficient. Those are of the electrons alone, and count the undoped crystal's own among them.", "The values without an axis are for grains of all orientations side by side.", "While one sign of carrier conducts, the coefficient depends on how the relaxation time changes with energy, and not on its length. The second set of values has scattering in proportion to the density of states, which in doped crystals missed measurements by more, nearly always falling short, and sometimes had the wrong sign.", "Doping only moves the Fermi level in the static crystal's bands, which is crude at 10²¹ per cm³. Phonon drag and polarons are left out, and whether the crystal can be so doped or so heated isn't calculated."], "caution": "Some of these results are doubtful; see the notes after them.", "values": {"net_doping_per_cm3": [1e+18, 1e+19, 1e+20, 1e+21], "seebeck_coefficient_microvolt_per_K": {"300 K": [-288, -190, -67, null], "600 K": [24, -166, -125, null], "900 K": [18, -54, -160, null]}, "seebeck_coefficient_with_scattering_by_density_of_states_microvolt_per_K": {"300 K": [-281, -148, -34, null], "600 K": [-66, -160, -79, null], "900 K": [-46, -89, -112, null]}, "seebeck_coefficient_by_axis_microvolt_per_K": {"a": {"300 K": [-258, -183, -58, null], "600 K": [96, -117, -112, null], "900 K": [92, 23, -141, null]}, "c": {"300 K": [-365, -206, -79, null], "600 K": [-236, -271, -143, null], "900 K": [-219, -243, -184, null]}}, "conductivity_over_relaxation_time_1e18_per_ohm_m_s": {"300 K": [0.081, 0.7, 6.8, null], "600 K": [0.68, 0.93, 7.0, null], "900 K": [2.1, 2.2, 7.2, null]}, "conductivity_over_relaxation_time_by_axis_1e18_per_ohm_m_s": {"a": {"300 K": [0.088, 0.72, 6.1, null], "600 K": [0.8, 0.95, 6.0, null], "900 K": [2.4, 2.4, 6.1, null]}, "c": {"300 K": [0.068, 0.65, 8.2, null], "600 K": [0.44, 0.89, 8.8, null], "900 K": [1.5, 1.9, 9.5, null]}}, "undoped_seebeck_coefficient_microvolt_per_K": {"300 K": 99, "600 K": 56, "900 K": 26}, "undoped_seebeck_coefficient_with_scattering_by_density_of_states_microvolt_per_K": {"300 K": -52, "600 K": -44, "900 K": -41}, "undoped_seebeck_coefficient_by_axis_microvolt_per_K": {"a": {"300 K": 169, "600 K": 125, "900 K": 99}, "c": {"300 K": -241, "600 K": -219, "900 K": -215}}, "undoped_conductivity_over_relaxation_time_1e18_per_ohm_m_s": {"300 K": 0.045, "600 K": 0.68, "900 K": 2.1}, "undoped_conductivity_over_relaxation_time_by_axis_1e18_per_ohm_m_s": {"a": {"300 K": 0.056, "600 K": 0.82, "900 K": 2.5}, "c": {"300 K": 0.023, "600 K": 0.41, "900 K": 1.5}}, "undoped_carriers_of_each_sign_per_cm3": {"300 K": 2.7e+17, "600 K": 4.4e+18, "900 K": 1.5e+19}, "fermi_level_above_the_conduction_band_bottom_eV": {"300 K": [-0.05, 0.02, 0.18, null], "600 K": [-0.07, -0.02, 0.16, null], "900 K": [-0.06, -0.03, 0.14, null]}, "conductivity_mass_in_electron_masses": {"300 K": [0.4, 0.41, 0.41, null], "600 K": [0.41, 0.41, 0.41, null], "900 K": [0.4, 0.4, 0.4, null]}, "seebeck_mass_in_electron_masses": {"300 K": [0.41, 0.41, 0.49, null], "600 K": [0.45, 0.45, 0.52, null], "900 K": [0.49, 0.49, 0.52, null]}, "highest_power_factor_over_relaxation_time_1e10_W_per_m_K2_s": {"300 K": 3.6, "600 K": 12, "900 K": 22}, "doping_at_that_power_factor_per_cm3": {"300 K": 2e+20, "600 K": 2e+20, "900 K": 2e+20}, "seebeck_coefficient_at_that_power_factor_microvolt_per_K": {"300 K": -50, "600 K": -90, "900 K": -115}, "with_a_coefficient_of_at_least_100_microvolt_per_K": {"highest_power_factor_over_relaxation_time_1e10_W_per_m_K2_s": {"300 K": 2.8, "600 K": 12}, "doping_at_that_power_factor_per_cm3": {"300 K": 3e+19, "600 K": 2e+20}, "seebeck_coefficient_at_that_power_factor_microvolt_per_K": {"300 K": -118, "600 K": -101}}, "gap_of_these_bands_eV": 0.18}, "structure": {"cell": {"a": 8.495, "c": 6.717}, "sites": [["In", "4a", 0, 0, 0.25], ["Al", "4b", 0, 0.5, 0.25], ["Te", "8h", 0.1695, 0.6695, 0]], "relaxed_in": "r²SCAN+rVV10", "starting_structure": "a calculated one, made by putting other elements into a structure from the Materials Project or the Crystallography Open Database and relaxing it with the learned potential PET-OMat"}, "ground_state": {"method": "r²SCAN+rVV10", "program": "dft", "energy_above_hull_meV_per_atom": 0, "magnetic_order": "none"}, "notes_on_the_results": {"notes": ["The bands are r²SCAN's, corrected by a fit to HSE06's own levels at 36 k-points. Near the edges the fit misses a point that is left out of it by about 1 meV, on average.", "The bands have a gap of 0.18 eV, against a gap of 0.06 eV in r²SCAN with spin–orbit coupling.", "Within 0.3 eV of their bottom, the conduction bands have minima at the zone-boundary point k = (1, 0, 0) (one valley). Here k is in the reciprocal axes of the conventional cell. Valleys with a barrier of under 15 meV between them count as one.", "The undoped crystal's own electrons and holes change the coefficient by 10 μV/K or more up to 10¹⁸ per cm³ at 300 K, up to 10¹⁹ at 600 K and up to 10¹⁹ at 900 K, and the second set's often at heavier doping and lower temperature too. Those values, of which some even have their sign reversed, hang on the gap, and on giving electrons and holes the same relaxation time.", "The undoped values hang on the gap, and the coefficient above all on the assumption that electrons and holes have the same relaxation time. At 300, 600 and 900 K the two sets disagree even in its sign, so the bands alone don't settle it.", "A null Seebeck coefficient at one doping is where the Fermi level would lie over 0.5 eV beyond the gap, which wasn't calculated.", "The highest power factor is sought among the dopings of 10¹⁷ to 10²¹ per cm³ that give the coefficient the carriers' own sign, and leave the Fermi level within 0.5 eV of the gap. At 300 and 600 K its coefficient is under 100 μV/K in size, so the carriers' own conduction of heat would leave a poor thermoelectric.", "The remaining notes are on the crystal's structure and ground state.", "In r²SCAN+rVV10, a gap as narrow as this crystal's is often half the real one, or less."]}, "run_times": {"this_property": ["r²SCAN single point, 3 runs (8 atoms): from 8 s (45 k-points) to 13 s (360 k-points) on 4 vCPUs (AMD EPYC), summing to 31 s.", "r²SCAN single point with band energies, 2 runs (8 atoms, 192 k-points): 11 s (bands at 14 k-points) and 19 s (bands at 95 k-points) on 4 vCPUs (AMD EPYC).", "r²SCAN+SOC single point with band energies, 4 runs (8 atoms, 6×6×6 k-mesh): from 12 s (bands at 6 k-points) to 29 s (bands at 70 k-points) on 16 vCPUs (AMD EPYC), summing to 74 s.", "Gaussian-process model of a hybrid's correction to the bands, 3 runs: 1 s each on 4 vCPUs (Intel Xeon), summing to 3 s.", "HSE06+SOC single point with band energies, 2 runs (8 atoms, 3×3×3 k-mesh, light settings): 58 s (bands at 18 k-points) and 62 s (bands at 12 k-points) on 16 vCPUs (AMD EPYC).", "BoltzTraP2, band interpolation and Boltzmann transport (8 atoms, 3 bands, 127 irreducible k-points): 2 s on 4 vCPUs (Intel Xeon).", "BoltzTraP2, band interpolation and search for valleys (8 atoms, 3 bands, 127 irreducible k-points): 2 s on 4 vCPUs (Intel Xeon).", "Together these used 56 vCPU-minutes."]}}